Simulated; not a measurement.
{"formula": "U2Sn2S7", "space_group": "Imm2", "property": "band gap", "method": {"name": "HSE06, without phonons or spin–orbit coupling", "program": "dft", "known_error": "In our tests HSE06 left no gap in two magnets that are measured to have one of about 1 eV or more."}, "notes": ["The calculation keeps the crystal's symmetry, so it could miss a gap that needs orbitals or charges to order, or atoms to pair.", "The remaining notes are on the crystal's structure and ground state.", "A partly filled 5f shell has several states in r²SCAN, and a calculation can end in one that is up to 0.1 eV per atom above the lowest, with another gap and another ranking of the magnetic orders.", "The ground state's moments on uranium are the spins alone, without the orbital moments that spin–orbit coupling brings. The real moments on uranium, and their order, may be quite different, or they may vanish.", "r²SCAN puts the filled 5f levels of uranium too high and the empty ones too low, so the real gap may be much wider than r²SCAN's.", "The ground state's two gaps alone don't show whether spin–orbit coupling has inverted the bands.", "r²SCAN can choose the wrong magnetic order, or give one to a crystal that really has none."], "caution": "Some of these results are doubtful; see the notes after them.", "values": {"band_gap_eV": 0.0}, "structure": {"cell": {"a": 3.781, "b": 14.597, "c": 8.781}, "sites": [["U", "4d", 0, 0.2396, 0], ["Sn", "2a", 0, 0, 0.2458], ["Sn", "2b", 0, 0.5, 0.2423], ["S", "2a", 0, 0, 0.946], ["S", "4d", 0, 0.1318, 0.5118], ["S", "4d", 0, 0.3181, 0.3026], ["S", "4d", 0, 0.3483, 0.6862]], "relaxed_in": "r²SCAN", "starting_structure": "a calculated one from the Alexandria database"}, "ground_state": {"method": "r²SCAN", "program": "dft", "energy_above_hull_meV_per_atom": 126, "band_gap_eV": 0.14, "band_gap_with_spin_orbit_eV": 0.08, "magnetic_order": "antiferromagnetic"}, "notes_on_the_results": {"notes": ["HSE06 closes the semilocal gap, though in our runs on magnetic salts it nearly always widened so narrow a gap, so its electrons may have settled in another state.", "HSE06's state is the lower of two that were found with the d or f orbitals filled differently, by 8 meV per atom."]}, "run_times": {"this_property": ["HSE06 single point with band energies, 2 runs (22 atoms, 24 k-points, bands at 6 k-points, spin-polarised): 9.6 to 18 min each on 32 vCPUs (Intel Xeon).", "PBEsol+U single point, 3 runs (22 atoms, 12 k-points, spin-polarised): 80 s to 2.9 min each on 4 vCPUs (Intel Xeon), summing to 6.0 min.", "PBEsol+U search for the lowest filling of the orbitals (22 atoms, 12 k-points, spin-polarised, light settings): 6.1 min on 4 vCPUs (Intel Xeon).", "Together these used 15 vCPU-hours."]}}